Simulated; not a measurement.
{"material": "amorphous SiO₂/largely crystalline HfO₂ with an oxide layer of 50% Al and 50% Ta, at 10.9×10¹⁴ cations/cm²", "family": "thinner and thicker dipole layers between amorphous silica and largely crystalline hafnia", "design": {"dopant": "Ta", "codopant": "Al", "share": 50, "cations": 12}, "added_cations_1e14_per_cm2": {"Al": 5.44, "Ta": 5.44}, "method": "Learned potentials made this structure. NEP89 quenched the two films, and PET-MAD relaxed them, and then, with every mass set to 25 u, melted the middle of the stack at 5000 K, held it at 3200 K for 4.5 ps, cooled it to 1400 K in 9 ps and then to 100 K, and relaxed it. r²SCAN at 500 eV (PAW, Γ point, dipole correction) then relaxed it for up to 12 steps, towards 0.12 eV/Å. Atoms tagged 0 stayed where the potentials put them, and those tagged 2 moved as one body. The undoped stacks' and crystalline oxides' values were calculated beforehand in the DFT code, with the same PAW files. A threshold shift is the vacuum step of a blank, which is the same stack with a layer of HfO₂, less this stack's. The blank's layer has as many cations as this one. What HSE06 adds to the blank is taken from a blank with eight. No cell was tested for whether bonds still join the silica to the hafnia.", "check_against_measurements": "At this dose the method failed its check. With La, Al and Y, mean shifts from the blank were 0.37 V off, where predicting no shift gives 0.29, though the three came out in the measured order. From the stack with no layer, which wasn't the check's zero, they were 0.20 V off. The measured values were interpolated or scaled from other doses, and the other elements and quantities are unchecked at this one. Measured with Al alone, in other stacks: +40 mV for each 10¹⁴/cm² (Suarez-Segovia et al., IEEE Electron Device Letters), and +0.12 V for 0.56 nm of its oxide (Zheng et al., IEEE Transactions on Electron Devices, 2022). Measured with Ta alone, in other stacks: about +0.1 V from a cap of unknown dose (Sato et al., VLSI Symposium 2008).", "limits": "There is no silicon channel, gate metal or fixed charge, and the layer was put at the interface by hand. The potentials have no explicit long-range electrostatics. PET-MAD's energies favour large dipoles more than r²SCAN's do, so it probably exaggerates differences between layers. The slab's free faces can set its gap. The melt's height is fixed by an assumed volume for each oxide, which the added thickness mostly repeats.", "note": "This is one small glass. Its step scatters from glass to glass by 0.6 to 1.2 V, depending on the layer, so only the mean of many is a prediction. A state's shares are as the DFT code divides it among the atoms, and another division would give other shares.", "zero_of_the_shifts": "The blank only adds HfO₂ to HfO₂, which should shift nothing, yet its vacuum step lies 0.41 ± 0.05 V from that of the stack with no layer, for an unknown cause. So the zero of these shifts is unsure by about that much, and those from the blank were mostly more negative than the measured ones.", "threshold_shift_of_all_cells_V": {"mean": 0.024, "standard_error": 0.073, "cells": 128, "mean_from_the_stack_with_no_layer": 0.434}, "r2SCAN": {"vacuum_step_hafnia_less_silica_eV": -3.379, "slab_gap_eV": 2.879, "highest_filled_state_shares": {"O": 0.96, "Si": 0.03, "Hf": 0.0, "Ta": 0.0, "Al": 0.01}, "lowest_empty_state_shares": {"O": 0.35, "Si": 0.0, "Hf": 0.15, "Ta": 0.5, "Al": 0.0}, "threshold_shift_V": 1.435, "largest_force_left_eV_per_angstrom": 0.097, "dopants": {"Al": {"effective_coordination_number": 3.97, "oxygen_bond_angstrom": 1.771, "share_of_its_oxygens_on_Si": 0.5, "share_of_its_oxygens_on_Hf": 0.2}, "Ta": {"effective_coordination_number": 4.91, "oxygen_bond_angstrom": 1.931, "share_of_its_oxygens_on_Si": 0.1, "share_of_its_oxygens_on_Hf": 0.76}}, "Si_O_Si_bridges": 41, "oxygens_on_one_Si": 14, "O_O_bonds": 0}, "structure_from_the_learned_potentials": {"cell_angstrom": [10.5, 10.5, 30.0], "elements": "O O O O O Si Si O O O O O O O Si O O Si O O O Si Si Si Si O O Si O O O Si O Si O O O O O O O Si O O O Si O Si O O Si Si O O Si O Si O O Si Si O O O Si O Si O O Si O Si Hf Hf Hf Hf Hf O O O O Hf O O Hf O Hf Hf Hf O O O O Hf O Hf O O O O O O O O O O O O O O O Hf Hf O Hf O Hf O O O Hf O Hf O O O O Hf O Hf O Hf Hf Hf O O O O O O O O O Hf O O Ta O Al O O O Ta O O O Al Ta O O O O Al O O Al O Al Ta O O O Al O O Ta Ta O O O", "tags": "111011110011111000011110100010110000011011011000010000010010110001100001212121212122212122111222111222212211211212212212111122111111212212212211111111111111111111111111111111111111", "positions_angstrom": [[2.321, 10.423, 13.922], [2.401, 7.674, 10.183], [2.135, 4.754, 9.841], [6.349, 4.383, 5.53], [7.052, 8.891, 9.152], [1.414, 0.978, 12.952], [1.404, 7.394, 13.36], [6.335, 6.432, 9.024], [3.03, 7.819, 5.882], [0.044, 4.913, 8.261], [10.194, 0.287, 9.756], [8.229, 4.256, 11.428], [8.354, 9.814, 11.383], [5.022, 6.782, 14.134], [3.413, 0.856, 10.838], [4.617, 9.996, 6.051], [5.6, 1.878, 5.536], [1.66, 4.864, 8.317], [2.139, 3.711, 7.285], [4.34, 0.018, 11.86], [7.605, 7.263, 11.16], [6.715, 3.739, 11.183], [2.47, 8.904, 9.185], [7.954, 4.515, 5.794], [6.207, 6.579, 10.645], [3.749, 8.804, 8.231], [10.024, 2.492, 7.216], [2.183, 3.877, 5.664], [6.461, 2.94, 9.793], [4.959, 3.397, 7.61], [0.305, 0.008, 12.293], [9.486, 3.279, 11.168], [3.728, 3.622, 5.234], [8.817, 10.15, 5.931], [9.662, 0.844, 5.199], [1.021, 2.878, 5.068], [1.15, 9.013, 8.229], [6.386, 2.831, 12.478], [5.024, 7.516, 11.148], [2.187, 6.271, 7.722], [0.339, 3.84, 11.752], [6.451, 3.081, 14.07], [5.723, 0.973, 8.009], [9.53, 8.325, 9.587], [2.562, 10.328, 9.944], [6.803, 7.678, 8.081], [1.872, 5.429, 5.255], [10.202, 9.527, 8.713], [5.679, 7.827, 6.912], [0.648, 1.651, 18.855], [5.149, 3.364, 5.982], [10.038, 2.383, 5.588], [9.385, 9.998, 7.432], [8.171, 4.303, 7.41], [5.798, 0.552, 6.427], [4.117, 1.94, 9.856], [9.48, 3.697, 8.158], [8.848, 3.365, 5.048], [9.112, 1.809, 11.743], [4.233, 8.568, 6.717], [8.127, 8.572, 10.368], [9.383, 3.029, 9.578], [7.244, 10.468, 6.047], [8.555, 5.945, 5.278], [9.135, 7.288, 5.997], [2.355, 1.648, 11.814], [5.303, 2.328, 8.817], [8.223, 7.359, 7.356], [0.26, 7.228, 6.175], [1.817, 6.752, 6.21], [8.934, 8.699, 5.196], [9.601, 0.353, 11.268], [0.892, 1.256, 24.516], [1.389, 5.182, 16.173], [3.486, 3.006, 23.431], [2.222, 6.208, 19.66], [8.734, 6.506, 23.407], [4.235, 9.968, 21.113], [2.37, 4.754, 23.135], [2.668, 8.709, 16.107], [7.615, 4.757, 23.123], [10.303, 0.153, 17.73], [4.857, 3.01, 24.904], [7.299, 10.0, 24.941], [6.151, 1.254, 24.527], [8.77, 6.656, 21.328], [3.487, 6.508, 23.428], [7.85, 2.771, 19.439], [8.732, 10.006, 23.406], [2.043, 3.003, 24.952], [10.312, 3.745, 16.221], [6.568, 8.549, 19.769], [0.939, 4.61, 19.455], [6.151, 4.756, 24.524], [10.101, 3.005, 24.882], [0.896, 4.753, 24.517], [7.786, 3.358, 17.469], [3.91, 1.464, 15.588], [1.799, 6.527, 17.709], [4.896, 1.262, 22.945], [4.897, 8.256, 22.944], [7.3, 6.506, 24.938], [2.042, 6.506, 24.944], [1.267, 9.845, 21.434], [7.616, 8.255, 23.12], [10.143, 1.259, 22.926], [9.104, 2.931, 21.051], [9.812, 7.085, 19.217], [10.144, 8.26, 22.928], [1.212, 0.519, 16.346], [3.644, 5.777, 16.213], [6.153, 8.253, 24.522], [7.877, 6.792, 19.228], [7.299, 3.007, 24.94], [0.895, 8.257, 24.515], [6.058, 6.164, 20.355], [3.484, 10.009, 23.427], [4.855, 10.009, 24.899], [3.702, 6.45, 21.3], [2.041, 10.006, 24.948], [10.335, 8.367, 20.849], [0.98, 6.615, 21.13], [4.81, 1.368, 20.757], [2.095, 3.434, 17.326], [10.102, 6.507, 24.882], [4.856, 6.507, 24.904], [1.409, 2.552, 20.993], [4.9, 8.106, 20.74], [3.691, 7.72, 19.054], [2.173, 2.181, 15.638], [3.576, 1.717, 19.234], [9.962, 5.006, 20.785], [8.733, 3.006, 23.408], [0.234, 0.857, 20.921], [2.368, 1.258, 23.132], [10.144, 4.754, 22.93], [6.57, 1.039, 19.898], [2.371, 8.259, 23.134], [4.894, 4.76, 22.945], [9.08, 10.006, 21.274], [10.1, 10.012, 24.881], [7.615, 1.255, 23.129], [3.54, 4.633, 19.483], [7.036, 10.12, 18.498], [6.119, 3.435, 20.276], [0.924, 2.003, 14.053], [8.919, 7.701, 16.236], [2.876, 8.12, 12.853], [3.405, 7.115, 11.442], [3.914, 3.074, 21.435], [8.57, 0.978, 18.365], [5.111, 3.989, 14.333], [8.602, 4.461, 16.251], [7.638, 8.03, 14.981], [2.434, 4.038, 14.801], [10.23, 9.088, 16.347], [3.798, 9.638, 13.237], [4.885, 4.731, 20.87], [7.695, 4.051, 14.665], [7.914, 6.129, 17.187], [5.866, 5.107, 11.226], [8.177, 8.568, 17.811], [1.531, 5.032, 11.449], [0.505, 8.463, 14.106], [3.197, 5.452, 12.292], [1.292, 9.529, 15.286], [0.212, 9.594, 19.233], [5.864, 8.063, 14.976], [3.827, 5.336, 14.172], [0.867, 6.539, 12.132], [9.965, 6.149, 15.798], [8.394, 4.795, 19.507], [5.39, 0.603, 15.485], [1.958, 6.392, 14.543], [5.115, 9.594, 14.453], [2.089, 2.884, 19.251], [3.595, 7.473, 17.072], [6.552, 1.698, 14.831], [5.364, 7.843, 16.673], [5.936, 0.021, 17.039]]}, "structure_after_r2SCAN": {"cell_angstrom": [10.5, 10.5, 30.0], "elements": "O O O O O Si Si O O O O O O O Si O O Si O O O Si Si Si Si O O Si O O O Si O Si O O O O O O O Si O O O Si O Si O O Si Si O O Si O Si O O Si Si O O O Si O Si O O Si O Si Hf Hf Hf Hf Hf O O O O Hf O O Hf O Hf Hf Hf O O O O Hf O Hf O O O O O O O O O O O O O O O Hf Hf O Hf O Hf O O O Hf O Hf O O O O Hf O Hf O Hf Hf Hf O O O O O O O O O Hf O O Ta O Al O O O Ta O O O Al Ta O O O O Al O O Al O Al Ta O O O Al O O Ta Ta O O O", "tags": "111011110011111000011110100010110000011011011000010000010010110001100001212121212122212122111222111222212211211212212212111122111111212212212211111111111111111111111111111111111111", "positions_angstrom": [[2.145, 10.416, 13.974], [2.4, 7.672, 10.191], [2.109, 4.747, 9.849], [6.349, 4.383, 5.53], [7.049, 8.893, 9.149], [1.301, 0.96, 12.924], [1.214, 7.383, 13.316], [6.28, 6.462, 9.045], [3.03, 7.819, 5.882], [0.044, 4.913, 8.261], [10.155, 0.302, 9.737], [8.137, 4.195, 11.522], [8.305, 9.804, 11.374], [4.758, 6.709, 14.251], [3.36, 0.851, 10.854], [4.617, 9.996, 6.051], [5.6, 1.878, 5.536], [1.66, 4.864, 8.317], [2.139, 3.711, 7.285], [4.226, 0.007, 11.937], [7.582, 7.25, 11.155], [6.625, 3.723, 11.2], [2.467, 8.896, 9.18], [7.954, 4.515, 5.794], [6.164, 6.586, 10.666], [3.749, 8.804, 8.231], [10.024, 2.492, 7.216], [2.183, 3.877, 5.664], [6.417, 2.933, 9.806], [4.959, 3.397, 7.61], [0.254, -0.049, 12.243], [9.41, 3.266, 11.182], [3.728, 3.622, 5.234], [8.817, 10.15, 5.931], [9.662, 0.844, 5.199], [1.021, 2.878, 5.068], [1.15, 9.013, 8.229], [6.2, 2.805, 12.47], [4.993, 7.503, 11.254], [2.187, 6.271, 7.722], [0.26, 3.848, 11.757], [6.164, 3.007, 14.06], [5.723, 0.973, 8.009], [9.536, 8.327, 9.606], [2.533, 10.312, 9.96], [6.803, 7.678, 8.081], [1.872, 5.429, 5.255], [10.202, 9.527, 8.713], [5.679, 7.827, 6.912], [0.266, 1.518, 18.84], [5.149, 3.364, 5.982], [10.038, 2.383, 5.588], [9.385, 9.998, 7.432], [8.171, 4.303, 7.41], [5.798, 0.552, 6.427], [4.094, 1.911, 9.871], [9.48, 3.697, 8.158], [8.848, 3.365, 5.048], [9.072, 1.785, 11.745], [4.233, 8.568, 6.717], [8.115, 8.556, 10.359], [9.313, 3.065, 9.592], [7.244, 10.468, 6.047], [8.555, 5.945, 5.278], [9.135, 7.288, 5.997], [2.28, 1.638, 11.827], [5.275, 2.317, 8.814], [8.223, 7.359, 7.356], [0.26, 7.228, 6.175], [1.817, 6.752, 6.21], [8.934, 8.699, 5.196], [9.546, 0.338, 11.235], [0.484, 1.082, 24.556], [1.078, 5.125, 16.15], [3.078, 2.832, 23.471], [1.842, 6.052, 19.688], [8.327, 6.332, 23.448], [3.822, 9.799, 21.163], [1.962, 4.581, 23.175], [2.329, 8.654, 16.178], [7.207, 4.583, 23.163], [9.918, 0.007, 17.732], [4.449, 2.836, 24.944], [6.891, 9.826, 24.981], [5.743, 1.08, 24.567], [8.39, 6.484, 21.373], [3.079, 6.334, 23.468], [7.452, 2.637, 19.457], [8.325, 9.832, 23.447], [1.636, 2.83, 24.992], [10.035, 3.655, 16.168], [6.176, 8.392, 19.812], [0.55, 4.47, 19.496], [5.744, 4.582, 24.564], [9.694, 2.832, 24.923], [0.488, 4.579, 24.558], [7.551, 3.223, 17.499], [3.608, 1.426, 15.756], [1.441, 6.422, 17.746], [4.489, 1.088, 22.985], [4.489, 8.082, 22.984], [6.892, 6.332, 24.978], [1.634, 6.332, 24.984], [0.843, 9.729, 21.495], [7.208, 8.081, 23.16], [9.736, 1.085, 22.966], [8.696, 2.758, 21.081], [9.402, 6.986, 19.255], [9.736, 8.086, 22.968], [0.8, 0.464, 16.327], [3.306, 5.726, 16.263], [5.745, 8.079, 24.562], [7.485, 6.641, 19.268], [6.892, 2.833, 24.98], [0.488, 8.083, 24.555], [5.662, 6.026, 20.431], [3.077, 9.835, 23.467], [4.448, 9.835, 24.939], [3.296, 6.28, 21.348], [1.633, 9.832, 24.988], [9.951, 8.234, 20.887], [0.587, 6.47, 21.15], [4.373, 1.193, 20.78], [1.739, 3.351, 17.376], [9.695, 6.333, 24.922], [4.448, 6.334, 24.944], [0.995, 2.398, 21.016], [4.513, 7.938, 20.782], [3.31, 7.588, 19.125], [1.857, 2.108, 15.662], [3.155, 1.541, 19.261], [9.578, 4.845, 20.825], [8.325, 2.833, 23.448], [-0.203, 0.718, 20.913], [1.96, 1.084, 23.173], [9.736, 4.58, 22.97], [6.151, 0.912, 19.958], [1.963, 8.086, 23.174], [4.486, 4.587, 22.985], [8.656, 9.831, 21.314], [9.692, 9.838, 24.921], [7.207, 1.081, 23.169], [3.161, 4.48, 19.516], [6.678, 9.99, 18.583], [5.717, 3.314, 20.264], [0.728, 1.976, 13.998], [8.589, 7.598, 16.309], [2.722, 8.089, 12.887], [3.358, 7.119, 11.475], [3.514, 2.906, 21.476], [8.222, 0.832, 18.486], [4.822, 3.908, 14.321], [8.32, 4.354, 16.263], [7.312, 7.975, 15.068], [2.182, 3.97, 14.864], [9.943, 8.933, 16.372], [3.604, 9.621, 13.266], [4.488, 4.569, 20.906], [7.396, 3.963, 14.699], [7.596, 6.005, 17.237], [5.81, 5.11, 11.235], [7.844, 8.489, 17.859], [1.399, 5.068, 11.391], [0.31, 8.45, 14.062], [3.04, 5.463, 12.312], [1.017, 9.491, 15.278], [-0.175, 9.503, 19.284], [5.544, 8.014, 15.093], [3.558, 5.278, 14.196], [0.709, 6.562, 12.06], [9.643, 6.058, 15.838], [8.012, 4.657, 19.563], [5.077, 0.568, 15.568], [1.674, 6.325, 14.51], [4.829, 9.547, 14.565], [1.684, 2.737, 19.254], [3.239, 7.404, 17.135], [6.219, 1.63, 14.836], [5.023, 7.776, 16.784], [5.656, -0.026, 17.103]]}, "run_times": ["melt and quench of 2 cells with the learned potential PET-MAD, 64 runs (180 atoms): 3,320 to 6,117 s each on 4 vCPUs (AMD EPYC, Intel Xeon).", "r²SCAN relaxation, 128 runs (180 atoms): 128 to 906 s each on 16 vCPUs (AMD EPYC, Intel Xeon).", "HSE06 single point, 4 runs (180 atoms): 454 to 671 s each on 16 vCPUs (AMD EPYC)."]}